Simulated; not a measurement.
{"formula": "ZrCr5P3", "space_group": "P2_1/m", "property": "a calculation that gave no result", "of": {"calculation": "magnetocrystalline anisotropy", "settings": {"functional": "r2SCAN", "self-consistent": false}}, "method": {"name": "magnetocrystalline anisotropy, for the crystal as relaxed in r²SCAN", "program": "dft"}, "notes": ["The remaining notes are on the crystal's structure and ground state.", "r²SCAN puts the magnetic metals Cr, Fe and Co too low in energy beside many of their compounds, so one that has been made can seem unstable, most of all where that element is among its competing phases.", "r²SCAN can give a metal moments that are too large, or that the real one lacks, and can choose the wrong order.", "r²SCAN's large moments on Cr made several metals' volumes over 5% too large in our tests."], "structure": {"cell": {"a": 7.07, "b": 3.633, "c": 9.468, "beta": 99.87}, "sites": [["Zr", "2e", 0.1941, 0.25, 0.2789], ["Cr", "2e", 0.088, 0.25, 0.5928], ["Cr", "2e", 0.3723, 0.25, 0.0057], ["Cr", "2e", 0.4598, 0.25, 0.5778], ["Cr", "2e", 0.6828, 0.25, 0.2258], ["Cr", "2e", 0.8633, 0.25, 0.9932], ["P", "2e", 0.087, 0.25, 0.8344], ["P", "2e", 0.5699, 0.25, 0.8275], ["P", "2e", 0.7632, 0.25, 0.492]], "relaxed_in": "r²SCAN", "starting_structure": "a measured one from the Crystallography Open Database"}, "ground_state": {"method": "r²SCAN", "program": "dft", "energy_above_hull_meV_per_atom": 6, "magnetic_order": "antiferromagnetic"}, "notes_on_the_results": {"notes": ["The anisotropy is not settled, since the spins' response to spin–orbit coupling comes out unstable. An unstable response may be the method's fault, or the calculated collinear order may be no minimum."]}, "run_times": {"this_calculation": ["r²SCAN single point with force-theorem magnetic anisotropy, stopped by an error, 2 runs (36 atoms, 90 k-points, spin-polarised): 3.7 to 4.7 min each on 16 vCPUs (AMD EPYC).", "r²SCAN single point with force-theorem magnetic anisotropy, stopped by an error (36 atoms, 90 k-points, spin-polarised): 5.5 min on 32 vCPUs (AMD EPYC).", "Together these used 5.2 vCPU-hours."]}}